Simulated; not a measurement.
{"series": "A molecule breaks one of a surface atom's bonds (the proton's relay: none; the surface: Si(100)-(2×1), with one F on each dimer atom; the site: 1; the bond: to *SiF (a dimer bond); the atom's end groups: F; the atom's bonds to the solid: 3; the O atoms in its back bonds: 2)", "what_changes": "the etchant", "about": "These values are gathered from the members' own records, and the series may have further members that aren't given here. A pair of members is compared in the methods that have both. The methods disagree on it if two put it in opposite orders, each by more than any stated margin, and it's otherwise too close to tell if one is within that margin. Signs are counted likewise. A percentage is null where the mean size is within the margin. Agreement between methods doesn't show that they're right.", "quantities": [{"quantity": "the reaction energy, in eV", "methods_and_checks": [{"for": ["F₂"], "about": "Plane-wave PAW DFT on slabs in VASP 6.6.1, with no zero-point terms. A learned potential proposed the structures, r²SCAN+rVV10 converged them, and any other method is a single point on those. Where 17 saddles from the same search were set against experiments, mostly for small molecules on silicon and metals, r²SCAN+rVV10's energy from the gas was off by 0.38 eV on average (70% of their mean size), and too low in 16. Against seven measured activation energies of eliminations from silanes, halodisilanes and germanes in the gas, r²SCAN+rVV10 with zero-point terms was off by 0.18 eV on average (8%), and missed our mark on the changes between like reactions (0.28 eV off, or about 100% of their mean size). On those molecules ωB97M-V (7%) and CCSD(T) (5%) met our marks. The highest step of one atom's removal didn't predict the measured activation energies of eight whole etches of Si and SiO₂, and missed our mark. Three of those, all by halogens or their atoms, had a stage for which no path to a stable product was found, and the other five were off by 0.8 eV on average (about 80%). These checks, and any counts of repeated searches, are from calculations in our DFT code, another code. The quickest 26 of 28 steps that were searched afresh in both codes had the same sort of outcome, though in one a search found only a part of the path. Their r²SCAN+rVV10 barriers and other energies differed by a mean 0.018 eV (under 2%), and by at most 0.05 eV but for two reaction energies (0.13 and 0.28 eV), whose searches probably found different products. The other 2 weren't compared. RPBE has no dispersion term, so can put a state that dispersion binds, as it does a large adsorbed molecule, far too high. The methods' agreement is therefore also counted without it."}, {"for": ["HF"], "about": "Plane-wave PAW DFT on slabs in VASP 6.6.1, with no zero-point terms. A learned potential proposed the structures, r²SCAN+rVV10 converged them, and any other method is a single point on those. Where 17 saddles from the same search were set against experiments, mostly for small molecules on silicon and metals, r²SCAN+rVV10's energy from the gas was off by 0.38 eV on average (70% of their mean size), and too low in 16. Against seven measured activation energies of eliminations from silanes, halodisilanes and germanes in the gas, r²SCAN+rVV10 with zero-point terms was off by 0.18 eV on average (8%), and missed our mark on the changes between like reactions (0.28 eV off, or about 100% of their mean size). On those molecules ωB97M-V (7%) and CCSD(T) (5%) met our marks. The highest step of one atom's removal didn't predict the measured activation energies of eight whole etches of Si and SiO₂, and missed our mark. Three of those, all by halogens or their atoms, had a stage for which no path to a stable product was found, and the other five were off by 0.8 eV on average (about 80%). These checks, and any counts of repeated searches, are from calculations in our DFT code, another code. The quickest 26 of 28 steps that were searched afresh in both codes had the same sort of outcome, though in one a search found only a part of the path. Their r²SCAN+rVV10 barriers and other energies differed by a mean 0.018 eV (under 2%), and by at most 0.05 eV but for two reaction energies (0.13 and 0.28 eV), whose searches probably found different products. The other 2 weren't compared. RPBE has no dispersion term, so can put a state that dispersion binds, as it does a large adsorbed molecule, far too high. The methods' agreement is therefore also counted without it. A value “on a cluster” is a hybrid's on the slab, corrected to the named method on a cluster that is cut from it, and so isn't independent of that hybrid's."}], "members": [{"member": "F₂", "note": "Its own record lists a doubt. A search for the etchant's first reaction there has a record of its own.", "r²SCAN+rVV10": -9.03, "HSE06-D3(BJ)": -8.72, "rev-vdW-DF2": -8.46, "RPBE": -7.82}, {"member": "HF", "r²SCAN+rVV10": -2.1, "CCSD(T) on a cluster": -2.08, "HSE06-D3(BJ)": -1.84, "rev-vdW-DF2": -1.88, "RPBE": -1.43, "ωB97M-V on a cluster": -2.06}], "agreement": {"margin": 0.03, "all methods but RPBE and CCSD(T) on a cluster and ωB97M-V on a cluster": {"on_each_member's_sign": {"agree": 2, "disagree": 0}, "on_each_pair's_order": {"agree": 1, "disagree": 0}}, "all methods": {"on_each_member's_sign": {"agree": 2, "disagree": 0}, "on_each_pair's_order": {"agree": 1, "disagree": 0}}, "HSE06-D3(BJ) against r²SCAN+rVV10": {"on_each_member's_sign": {"agree": 2, "disagree": 0}, "on_each_pair's_order": {"agree": 1, "disagree": 0}, "mean_difference": 0.285, "mean_absolute_difference_as_percent_of_the_mean_size": 5.1, "mean_absolute_difference_in_changes_between_members_as_percent_of_their_mean_size": 0.7}, "rev-vdW-DF2 against r²SCAN+rVV10": {"on_each_member's_sign": {"agree": 2, "disagree": 0}, "on_each_pair's_order": {"agree": 1, "disagree": 0}, "mean_difference": 0.395, "mean_absolute_difference_as_percent_of_the_mean_size": 7.1, "mean_absolute_difference_in_changes_between_members_as_percent_of_their_mean_size": 5.1}, "RPBE against r²SCAN+rVV10": {"on_each_member's_sign": {"agree": 2, "disagree": 0}, "on_each_pair's_order": {"agree": 1, "disagree": 0}, "mean_difference": 0.94, "mean_absolute_difference_as_percent_of_the_mean_size": 16.9, "mean_absolute_difference_in_changes_between_members_as_percent_of_their_mean_size": 7.8}}}]}